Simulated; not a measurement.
{"formula": "KLaPdO3", "space_group": "C2/m", "property": "orbital make-up of the electronic states", "method": {"name": "r²SCAN, with Löwdin's projections of the states", "program": "our DFT code", "known_error": "In our tests on 61 crystals, our DFT code and VASP agreed within 0.05 eV on a centre and 1 point on a share nine times in ten, but another choice of orbitals often changes a share by 10 to 60% of itself, and typically moves a centre by 0.1 eV, or by 0.3 for an early metal's d and 0.7 for a metal's p."}, "notes": ["Our DFT code projects the states on free atoms' orbitals, made orthogonal by Löwdin's method, and our own script averages over energy, so counts and shares are approximate.", "A shell's centre is the mean energy of the middle 80% of its filled states, over all its element's atoms, and its marks are the means around their 10% and 90% points. Its count includes its share of the bonds, so a formally empty shell has one too.", "What a shell has below the lowest energy that is counted, as in the 2s bands of N, O and F, is left out, so its count can be short.", "Energies are from the valence-band top, and states are counted down to −12 eV, or −17 for K 3p. A shell may have gaps between its marks, so its centre is a mean and needn't be a level. Weight in a distant band can pull a mark far out, and the centre too.", "The shares of the highest filled and the lowest empty state are means over any states that are degenerate with them. Those within 0.3 eV can differ, since a flatter band nearby can outweigh that state.", "The rest of the states lies in shells that aren't named, such as most elements' outer s, or in no orbital, as between the atoms. Most metals' empty p shells aren't projected on, so their neighbours' counts and shares take in part of that weight.", "The d shell of La is wide enough to take in part of the neighbours' states, so its weight in the filled states can be too high.", "The f shell of La is empty in the free atom, so its count is mixed in from other states, and its weight in the filled states depends much on the projection."], "caution": "The crystal's structure or ground state is in some doubt; see the notes after the results.", "values": {"filled_shells": {"K 3p": {"electrons_per_atom": 5.9, "centre_eV": -13.14, "lower_mark_eV": -13.3, "upper_mark_eV": -13.1}, "La 5d": {"electrons_per_atom": 1.2, "centre_eV": -3.15, "lower_mark_eV": -4.9, "upper_mark_eV": -1.1}, "La 4f": {"electrons_per_atom": 0.2, "centre_eV": -2.11, "lower_mark_eV": -4.2, "upper_mark_eV": -0.6}, "Pd 4d": {"electrons_per_atom": 8.5, "centre_eV": -2.52, "lower_mark_eV": -5.0, "upper_mark_eV": -0.5}, "O 2p": {"electrons_per_atom": 4.9, "centre_eV": -2.81, "lower_mark_eV": -5.0, "upper_mark_eV": -0.8}}, "shares_within_0.3_eV_of_the_valence_band_top_percent": {"O 2p": 48, "Pd 4d": 46, "La 5d": 1, "the rest": 3}, "shares_within_0.3_eV_of_the_conduction_band_bottom_percent": {"Pd 4d": 55, "O 2p": 25, "La 5d": 2, "La 4f": 1, "the rest": 17}, "shares_of_the_highest_filled_state_percent": {"O 2p": 49, "Pd 4d": 45, "La 5d": 2, "the rest": 4}, "shares_of_the_lowest_empty_state_percent": {"Pd 4d": 57, "O 2p": 21, "La 4f": 2, "La 5d": 2, "the rest": 19}}, "structure": {"cell": {"a": 13.437, "b": 3.987, "c": 7.455, "beta": 105.69}, "sites": [["K", "4i", 0.1415, 0, 0.0654], ["La", "4i", 0.1504, 0, 0.5843], ["Pd", "4i", 0.4935, 0, 0.728], ["O", "4i", 0.0069, 0, 0.3028], ["O", "4i", 0.3338, 0, 0.6375], ["O", "4i", 0.3492, 0, 0.2132]], "relaxed_in": "r²SCAN", "starting_structure": "a measured one from the Crystallography Open Database"}, "ground_state": {"method": "r²SCAN", "program": "our DFT code", "energy_above_hull_meV_per_atom": 0, "magnetic_order": "none"}, "notes_on_the_results": {"notes": ["The highest energy at which K 3p holds most of the states is −13.03 eV, and the next band begins 6.20 eV above that.", "The remaining notes are on the crystal's structure and ground state.", "In our tests on compounds of Rh, Ir, Pd, Pt or Au with oxygen or a halogen, so narrow a gap in r²SCAN was typically 45 to 65% narrower than HSE06's, which may itself be too wide."]}, "run_times": {"this_property": ["Our DFT code, r²SCAN single point with density of states (12 atoms, 256 k-points, 1,800-point k-mesh for the density of states): 41 s on 16 vCPUs (AMD EPYC)."]}}